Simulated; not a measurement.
{"title": "F• breaking the last Ge–Ge back bond of (*Ge)GeCl₃, on Ge(100)-(2×1), with one Cl on each dimer atom (after 2 Cl₂)", "sort": "a radical's attack on the last back bond", "process": "chemical etching, by neutral molecules or atoms in a vacuum, with no ions, light or solvent", "equation": "(*Ge)GeCl₃ + F(g) → *Ge• + GeCl₃F(g)", "notation": "A star marks an atom that is bound to the rest of the solid, a dot a dangling bond, and (g) one molecule or atom in the gas.", "surface": "Ge(100)-(2×1), with one Cl on each dimer atom. The surface had already been through (*Ge)₂(*GeCl)GeCl + Cl₂(g) → (*Ge)₂GeCl₂ + *GeCl₂. Then came (*Ge)₂GeCl₂ + Cl₂(g) → (*Ge)GeCl₃ + *GeCl. Each earlier step gave the lowest such product that a search found, whatever its barrier.", "molecules": ["F, fluorine atom"], "series": [{"series": "A radical breaks one of a surface atom's bonds (the surface: Ge(100)-(2×1), with one Cl on each dimer atom; the site: 1; the bond: to *Ge (a back bond); the atom's end groups: Cl₃; the atom's bonds to the solid: 1; the atom that the radical attacks: the reacting one; the earlier steps: 2 × Cl₂)", "what_changes": "the etchant", "here": "F"}, {"series": "A radical breaks one of a surface atom's bonds (the etchant: F; the atom's end groups: Cl₃; the atom's bonds to the solid: 1; the atom that the radical attacks: the reacting one; the earlier steps: 2 × Cl₂; the kind of bond: one to the solid)", "what_changes": "the surface and its site", "here": "Ge(100)-(2×1), with one Cl on each dimer atom; site 1; (*Ge)GeCl₃; bond to *Ge (a back bond)"}, {"series": "A radical breaks one of a surface atom's bonds (the etchant: F; the surface: Ge(100)-(2×1), with one Cl on each dimer atom; the site: 1; the atom's end groups at first: Cl; the atom that the radical attacks: the reacting one; the kind of bond: one to the solid; the earlier steps' gas: Cl₂)", "what_changes": "the number of earlier steps on that atom", "here": "2, (*Ge)GeCl₃, bond to *Ge (a back bond)"}], "method": {"slab": "The slab was cut from the bulk crystal, with 7 atomic layers and an H-capped back. The lowest 2 layers and their H are held. For this record DFT relaxed all but the 32 held atoms of the slab's 84 (Ge₅₆H₁₆Cl₁₂), in a periodic cell of 11.31 by 11.31 Å at 90° (1.28 nm²) that is 27.5 Å high.", "dft": "Plane-wave PAW DFT, with a cutoff of 570 eV (around which the plane waves fade out), a 2×2 mesh of k-points shifted from Γ by 0.5 and 0.5 of a step, Gaussian smearing of 0.01 eV and a dipole correction. Each gas is one molecule in a box, at the same cutoff. Structures were converged on r²SCAN+rVV10's own forces, to 0.03 eV/Å unless a doubt says otherwise, by our optimiser, in which a learned potential only chooses the next point. Each energy is then a single point with a search for lower electronic states, magnetic ones included. The values in HSE06-D3(BJ), rev-vdW-DF2 and RPBE are such single points on r²SCAN+rVV10's structures, and not those methods' own minima or saddles. RPBE has no dispersion term, so can put a state that dispersion binds, as it does a large adsorbed molecule, far too high.", "search": "Paths were searched with the potential PET-MAD (PET-MAD-S 1.6, learned from r²SCAN without spin), with D3(BJ) added. From 1 choice of reacting atoms it relaxed 80 poses with the bonds half made, tried to climb from 1 of them to saddles, and drove the bonds from 10 other starts, and found 4 paths, repeats included. One of the lowest paths was then tried in DFT. A lower path, or another reaction altogether, may exist. Any barrier between the gas and the path's start wasn't searched for in DFT. Beside those counts, a second search from 21 new starts, with another learned potential, offered DFT no further path. Paths that begin after some other reaction were refused. The lowest product was also sought by a second search, from new starts.", "clusters": "A value “on a cluster” is the slab's in HSE06-D3(BJ), plus the named method's less HSE06-D3(BJ)'s on H9Cl3FGe5, which is cut from each structure around the reacting atoms, with H on its 9 cut bonds. A gas is its own cluster. Those runs are the DFT code's, all-electron and scalar-relativistic, with the functionals in x2c-TZVPPall with added diffuse functions, and with no counterpoise correction. CCSD(T) is on restricted Hartree–Fock orbitals, with a frozen core and frozen natural orbitals, in x2c-TZVPPall, and MP2 adds the step to x2c-QZVPPall with diffuse functions, without extrapolating. Whatever the cluster leaves out, such as most of a molecule's binding by dispersion, stays the hybrid's.", "zero_point_terms": "They are harmonic, from the vibrations of 9 atoms at and around the reacting bonds, with all the others held.", "warnings": "The optimiser's points go through the program's interface for dynamics, which can warn of a trajectory's energy whenever the search jumps to an unrelated structure. A real change of electronic state at a given structure shows against its single point, and is then listed as a doubt."}, "known_errors": ["For five abstractions of H from silanes and germane by H or Br atoms in the gas, whose measured activation energies are 0.03 to 0.22 eV, r²SCAN+rVV10 and HSE06-D3(BJ) gave no barrier, and CCSD(T) on r²SCAN+rVV10's paths was 67% too low, so all missed our mark. The highest step of one atom's removal didn't predict the measured activation energies of eight whole etches of Si and SiO₂, and missed our mark. Three of those, all by halogens or their atoms, had a stage for which no path to a stable product was found, and the other five were off by 0.8 eV on average (about 80%).", "In a random 44 steps with a whole barrier, a harder search from another seed moved that by a mean 0.04 eV (3%), and lowered no highest saddle by over 0.05 eV, but in two it found only a barrier 0.3 or 0.5 eV (5 or 48%) higher. Of eight with a partial or stray path, it lowered one by 1.05 eV (75% of those barriers' mean). Of 11 with no barrier, it gave a saddle in one. ", "Energies are electronic ones, extrapolated to no smearing, with no zero-point, thermal or entropy terms and no spin–orbit coupling. They hold for this slab and coverage, and the slab's size wasn't varied for this case.", "A surface that earlier steps prepared may not be in its lowest form. ", "The earlier steps leave the group in a pit, where its neighbours' new atoms can press on it, and its leaving relieves that strain. "], "doubts": ["Semilocal DFT spreads an unpaired electron too widely, which usually lowers a radical's barriers, and can remove them.", "Some of these results are doubtful; see the notes after them."], "reacting_bonds": {"mechanism_searched": "The radical binds to the reacting Ge atom, and the bond parts. An attack on the bond's other atom is another step.", "site_and_mechanism": "directly", "bonds_to_form": ["Ge49–F85"], "bonds_to_break": ["Ge49–Ge42"]}, "outcome": "No barrier was found along this path. DFT followed it downhill to the reacted state. It starts 0.62 eV below the reactants apart, with the gas's nearest atom 2.2 Å from one of the surface's. That took a rough scan of the bonds' lengths out of a shallow minimum, which rose by no more than 0.01 eV. The step's largest rise is from the path's end to the products apart.", "values": [{"quantity": "barrier from the path's start to its end", "definition": "No saddle was found, in r²SCAN+rVV10. The other methods didn't test that.", "eV": {"r²SCAN+rVV10": 0.0}}, {"quantity": "largest rise", "definition": "Each method's own largest rise from one state to a later one, between the reactants and the products, among the states that it calculated. In r²SCAN+rVV10 it's from the path's end to the products apart.", "eV": {"r²SCAN+rVV10": 0.33, "CCSD(T) on a cluster": null, "HSE06-D3(BJ)": 0.41, "rev-vdW-DF2": 0.3, "RPBE": 0.0, "ωB97M-V on a cluster": null}, "agreement": "The slab's 3 methods with dispersion span 0.11 eV, or 33% of r²SCAN+rVV10's value.", "zero_point_term_to_add_eV": {"r²SCAN+rVV10": -0.01}}, {"quantity": "adsorption energy", "definition": "The energy of the path's start less that of the reactants apart. It's negative where the gas binds, before it reacts. Only places near the reacting sites were searched.", "eV": {"r²SCAN+rVV10": -0.62, "CCSD(T) on a cluster": -0.1, "HSE06-D3(BJ)": -0.39, "rev-vdW-DF2": -0.92, "RPBE": -0.58, "ωB97M-V on a cluster": -0.33}, "agreement": "The slab's 3 methods with dispersion agree on the sign, and span 0.53 eV, or 85% of r²SCAN+rVV10's value. RPBE, without dispersion, has the same sign as r²SCAN+rVV10.", "zero_point_term_to_add_eV": {"r²SCAN+rVV10": 0.02}}, {"quantity": "reaction energy", "definition": "The energy of the products apart less that of the reactants apart. It's negative where the step releases energy. The surface after was relaxed from this path's end, and may not be in its lowest form.", "eV": {"r²SCAN+rVV10": -4.51, "CCSD(T) on a cluster": null, "HSE06-D3(BJ)": -4.26, "rev-vdW-DF2": -4.63, "RPBE": -6.12, "ωB97M-V on a cluster": null}, "agreement": "The slab's 3 methods with dispersion agree on the sign, and span 0.37 eV, or 8% of r²SCAN+rVV10's value. RPBE, without dispersion, has the same sign as r²SCAN+rVV10.", "zero_point_term_to_add_eV": {"r²SCAN+rVV10": 0.04}}, {"quantity": "reaction energy before anything leaves", "definition": "The energy of the path's end less that of the reactants apart.", "eV": {"r²SCAN+rVV10": -4.84, "CCSD(T) on a cluster": null, "HSE06-D3(BJ)": -4.67, "rev-vdW-DF2": -4.94, "RPBE": -5.92, "ωB97M-V on a cluster": null}, "agreement": "The slab's 3 methods with dispersion agree on the sign, and span 0.27 eV, or 6% of r²SCAN+rVV10's value. RPBE, without dispersion, has the same sign as r²SCAN+rVV10.", "zero_point_term_to_add_eV": {"r²SCAN+rVV10": 0.05}}, {"quantity": "desorption energy of what leaves", "definition": "The energy of the products apart less that of the path's end. It includes the surface's relaxation afterwards, and no barrier to it was searched for.", "eV": {"r²SCAN+rVV10": 0.33, "CCSD(T) on a cluster": null, "HSE06-D3(BJ)": 0.41, "rev-vdW-DF2": 0.3, "RPBE": -0.2, "ωB97M-V on a cluster": null}, "agreement": "The slab's 3 methods with dispersion agree on the sign, and span 0.11 eV, or 33% of r²SCAN+rVV10's value. RPBE, without dispersion, has the opposite sign to r²SCAN+rVV10.", "zero_point_term_to_add_eV": {"r²SCAN+rVV10": -0.01}}], "notes": ["A separate search over sites and conformers found no product of this equation alone that lies more than 0.05 eV below this path's.", "CCSD(T) on a cluster gave no energy for the path's end and the surface after the step. A closed shell or a doublet on the cluster can't stand for the slab's spin.", "ωB97M-V on a cluster gave no energy for the path's end and the surface after the step. A closed shell or a doublet on the cluster can't stand for the slab's spin."], "states": {"about": "All of these are r²SCAN+rVV10's, unless a key names another method. An atom's number is its place in the cell, and a bonded neighbour is any atom within about 1.3 times the sum of the covalent radii, which at a saddle can be a mere contact. Energies count from the surface before the step, with any arriving gas far away. Bader's charges are left out where their basins were doubtful, and on a slab with covalent bonds between like atoms, where their signs can mislead. Löwdin's are on another scale, and are too positive by the electrons that their orbitals miss, as their mean shows. Atoms' moments are Hirshfeld's. A slab's gap and edges are those of the whole thin slab at its k-points, surface states and underside included, so they aren't the material's own. Those points omit Γ, so they can overstate even the slab's gap, and serve only to compare states. Where a molecule has no bound empty level, its LUMO is a state of its box. The dipole is the whole cell's, and is positive where its positive end is on top.", "in_order": [{"state": "the surface before the step", "is": "a minimum", "lengths_Å": {"Ge49–Ge42": 2.56}, "bonded_neighbours_Å": {"Ge42": "Ge50 2.49, Ge37 2.52, Ge34 2.54, Ge49 2.56", "Ge49": "Cl83 2.16, Cl73 2.19, Cl81 2.19, Ge42 2.56"}, "loewdin_charges_e": {"Ge42": 0.05, "Ge49": 0.73, "mean of all atoms": 0.03}, "gap_eV": {"r²SCAN+rVV10": 1.32, "HSE06-D3(BJ)": 1.73}, "band_edges_from_the_vacuum_eV": {"r²SCAN+rVV10": {"highest_filled": -6.62, "lowest_empty": -5.3}, "HSE06-D3(BJ)": {"highest_filled": -6.87, "lowest_empty": -5.14}}, "dipole_e_Å": -1.26}, {"state": "the arriving gas", "is": "an atom of F", "bonded_neighbours_Å": {"F85": "none"}, "loewdin_charges_e": {"F85": 0.0, "mean of all atoms": 0.0}, "moments_muB": {"molecule": 1.0, "F85": 1.0}}, {"state": "the path's start", "is": "a minimum", "energy_eV": -0.62, "lengths_Å": {"Ge49–F85": 2.96, "Ge49–Ge42": 2.56}, "bonded_neighbours_Å": {"Ge42": "Ge50 2.49, Ge37 2.51, Ge34 2.54, Ge49 2.56", "Ge49": "Cl73 2.17, Cl81 2.17, Cl83 2.21, Ge42 2.56", "F85": "none"}, "loewdin_charges_e": {"Ge42": 0.05, "Ge49": 0.74, "F85": -0.32, "mean of all atoms": 0.03}, "moments_muB": {"cell": 1.0, "F85": 0.63, "Cl83": 0.34}, "gap_eV": {"r²SCAN+rVV10": 1.13, "HSE06-D3(BJ)": 1.72}, "dipole_e_Å": -1.57}, {"state": "the path's end", "is": "a minimum", "energy_eV": -4.84, "lengths_Å": {"Ge49–F85": 1.71, "Ge49–Ge42": 6.41}, "bonded_neighbours_Å": {"Ge42": "Ge37 2.45, Ge50 2.45, Ge34 2.46", "Ge49": "F85 1.71, Cl81 2.10, Cl83 2.10, Cl73 2.11", "F85": "Ge49 1.71"}, "loewdin_charges_e": {"Ge42": 0.05, "Ge49": 1.29, "F85": -0.46, "mean of all atoms": 0.03}, "moments_muB": {"cell": 1.0, "Ge42": 0.45}, "gap_eV": {"r²SCAN+rVV10": 0.72, "HSE06-D3(BJ)": 1.04}, "dipole_e_Å": -1.3}, {"state": "the surface after the step", "is": "a minimum", "bonded_neighbours_Å": {"Ge42": "Ge37 2.44, Ge50 2.45, Ge34 2.46"}, "loewdin_charges_e": {"Ge42": 0.05, "mean of all atoms": 0.03}, "moments_muB": {"cell": 1.0, "Ge42": 0.44}, "gap_eV": {"r²SCAN+rVV10": 0.71, "HSE06-D3(BJ)": 1.04}, "band_edges_from_the_vacuum_eV": {"r²SCAN+rVV10": {"highest_filled": -6.16, "lowest_empty": -5.44}, "HSE06-D3(BJ)": {"highest_filled": -6.36, "lowest_empty": -5.33}}, "dipole_e_Å": -1.13}, {"state": "the leaving gas", "is": "a molecule of GeCl₃F", "lengths_Å": {"Ge49–F85": 1.71}, "bonded_neighbours_Å": {"Ge49": "F85 1.71, Cl81 2.10, Cl73 2.10, Cl83 2.10", "F85": "Ge49 1.71"}, "loewdin_charges_e": {"Ge49": 1.31, "F85": -0.46, "mean of all atoms": 0.06}, "homo_lumo_gap_eV": {"r²SCAN+rVV10": 5.62, "HSE06-D3(BJ)": 6.67}}]}, "structures": {"about": "Positions in Å of the reacting groups and the atoms that hold them, with the vacuum along +z. The minima and saddles are r²SCAN+rVV10's. The slab is periodic in its plane, so two bonded atoms may be printed a cell apart.", "the path's start": "Ge34 5.71 8.43 12.84; Ge37 8.44 5.67 12.64; Ge42 7.23 7.07 14.35; Ge49 6.55 6.55 16.76; Ge50 9.28 8.07 15.33; Cl73 6.07 8.66 16.99; Cl81 8.42 5.97 17.68; Cl83 5.16 5.72 18.26; F85 6.21 7.02 19.66", "the path's end": "Ge34 5.70 8.46 12.69; Ge37 8.47 5.65 12.50; Ge42 7.10 6.96 14.05; Ge49 6.51 5.04 20.13; Ge50 9.00 7.90 15.29; Cl73 5.45 6.36 18.88; Cl81 8.59 5.29 19.93; Cl83 5.92 3.04 19.81; F85 6.10 5.44 21.74"}, "notes_on_the_results": {"doubts": ["The layer is crowded, with a Cl of the reacting atom 3.14 Å from another atom's, and the energies include that strain or its relief."]}, "run_times": ["search for the lowest product with the learned potential PET-MAD and D3(BJ), 3 runs (82 to 85 atoms): 113 to 235 s each on 16 vCPUs (AMD EPYC).", "r²SCAN+rVV10 relaxation, with the learned potential PET-MAD choosing the steps, 8 runs (80 to 84 atoms): 44 to 1,972 s each on 16 vCPUs (AMD EPYC, Intel Xeon).", "r²SCAN+rVV10 single point, with a search for lower electronic states, 10 runs (80 to 85 atoms): 86 to 596 s each on 16 vCPUs (AMD EPYC, Intel Xeon, Intel Xeon 6975P-C).", "r²SCAN+rVV10 relaxation of a molecule in the DFT code, with the learned potential PET-MAD choosing the steps, 4 runs (1 to 5 atoms): 10 to 31 s each on 8 vCPUs (AMD EPYC, AMD EPYC 9755).", "r²SCAN+rVV10 single point of a molecule in the DFT code, with a search for lower electronic states, 4 runs (1 to 5 atoms): 13 to 52 s each on 8 vCPUs (AMD EPYC, AMD EPYC 9755).", "relaxations with the learned potential PET-MAD and D3(BJ) (84 atoms): 212 s on 8 vCPUs (AMD EPYC).", "search for the step's paths with the learned potential PET-MAD and D3(BJ) (85 atoms): 279 s on 16 vCPUs (Intel Xeon).", "starts for a second search with the learned potential PET-MAD and D3(BJ) (85 atoms): 89 s on 8 vCPUs (Intel Xeon).", "searches for saddles and their ends with a learned potential, and not DFT (85 atoms): 19 s on one shared H100.", "r²SCAN+rVV10 search for saddles and their ends in the DFT code, with the learned potential PET-MAD choosing the steps (85 atoms): 12,570 s on 16 vCPUs (Intel Xeon).", "first guesses at the step's saddles with the learned potential PET-MAD and D3(BJ) (85 atoms): 114 s on 16 vCPUs (Intel Xeon).", "relaxations with a learned potential, and not DFT (80 atoms): 7 s on one shared H100.", "checks of the proposed structures with the learned potential PET-MAD and D3(BJ) (85 atoms): 67 s on 8 vCPUs (AMD EPYC).", "rev-vdW-DF2 single point of a molecule in the DFT code, with a search for lower electronic states, 2 runs (1 to 5 atoms): 17 to 48 s each on 8 vCPUs (AMD EPYC, AMD EPYC 9755).", "RPBE single point of a molecule in the DFT code, with a search for lower electronic states, 2 runs (1 to 5 atoms): 8 to 27 s each on 8 vCPUs (AMD EPYC, AMD EPYC 9755).", "HSE06-D3(BJ) single point of a molecule in the DFT code, with a search for lower electronic states, 2 runs (1 to 5 atoms): 10 to 39 s each on 8 vCPUs (AMD EPYC, AMD EPYC 9755).", "rev-vdW-DF2 single point, with a search for lower electronic states (84 atoms): 149 s on 16 vCPUs (AMD EPYC).", "RPBE single point, with a search for lower electronic states (84 atoms): 157 s on 16 vCPUs (Intel Xeon).", "HSE06-D3(BJ) single point, with a search for lower electronic states (84 atoms): 26 s on one H100.", "rev-vdW-DF2 single points on 3 structures in the DFT code, with a search for lower electronic states (85 atoms): 631 s on 16 vCPUs (Intel Xeon).", "RPBE single points on 3 structures in the DFT code, with a search for lower electronic states (85 atoms): 647 s on 16 vCPUs (AMD EPYC).", "HSE06-D3(BJ) single points on 3 structures in the DFT code, with a search for lower electronic states (85 atoms): 74 s on one H100.", "r²SCAN+rVV10 force constants by finite differences in the DFT code, 4 runs (80 to 85 atoms): 1,066 to 2,542 s each on 16 vCPUs (AMD EPYC, Intel Xeon).", "r²SCAN+rVV10 force constants by finite differences in the DFT code, 2 runs (1 to 5 atoms): 24 to 177 s each on 8 vCPUs (AMD EPYC, AMD EPYC 9755).", "single points of a molecule or a capped cluster in HSE06-D3(BJ), ωB97M-V, r²SCAN+rVV10, in a triple-zeta basis, in the DFT code, 4 runs (1 to 18 atoms): 3 to 101 s each on 8 vCPUs (AMD EPYC).", "CCSD(T) of a molecule or a capped cluster in a triple-zeta basis, with MP2 in a quadruple-zeta one, in the DFT code, 2 runs (17 to 18 atoms): 70 to 388 s each on 32 vCPUs (AMD EPYC).", "CCSD(T) of a molecule or a capped cluster in a triple-zeta basis, with MP2 in a quadruple-zeta one, in the DFT code (1 atoms): 5 s on 8 vCPUs (AMD EPYC).", "CCSD(T) of a molecule or a capped cluster in a triple-zeta basis, with MP2 in a quadruple-zeta one, in the DFT code (5 atoms): 42 s on 16 vCPUs (Intel Xeon)."]}